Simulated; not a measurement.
{"formula": "RbO3", "space_group": "P2_1/c", "property": "magnetic ordering temperature, exchange couplings and magnons", "method": {"name": "r²SCAN linear response, with a classical Monte Carlo", "program": "The DFT code and UppASD 6.0.2", "known_error": "Our tests had too few crystals with such spins to give its error."}, "notes": ["These values belong to the calculated collinear order, which may well not be the real one, and another order would have others.", "The spins are turned slightly, with all the electrons free to relax, and the energy is mapped on E = −Σ J e·e over pairs of unit vectors, so a positive J favours parallel spins.", "The response is on a k-mesh of 80 points, with 172 empty bands and a smearing of 0.05 eV.", "The Curie–Weiss temperature is much rougher than an ordering temperature, and can have the wrong sign where couplings compete.", "An element's sites are numbered as they come in the structure.", "The remaining notes are on the crystal's structure and ground state.", "r²SCAN can choose the wrong magnetic order, or give one to a crystal that really has none."], "caution": "Some of these results are doubtful; see the notes after them.", "values": {"neel_temperature_K": null}, "structure": {"cell": {"a": 6.426, "b": 5.964, "c": 8.756, "beta": 122.49}, "sites": [["Rb", "4e", 0.2267, 0.2443, 0.0851], ["O", "4e", 0.0955, 0.5627, 0.7901], ["O", "4e", 0.2828, 0.7057, 0.8885], ["O", "4e", 0.3201, 0.7493, 0.5525]], "relaxed_in": "r²SCAN", "starting_structure": "a calculated one from the Materials Project"}, "ground_state": {"method": "r²SCAN", "program": "dft", "energy_above_hull_meV_per_atom": 42, "magnetic_order": "antiferromagnetic"}, "notes_on_the_results": {"notes": ["None of the figures below is given as a value, since its spins lie on molecules or small clusters, whose atoms turn together, and the model takes each atom for a spin of its own.", "In this calculation it is an insulator. Its spins are O1 0.26, O2 0.49 and O3 0.24 μB, with what they induce around them.", "The chief couplings in meV, each with the first atom's number of such neighbours and how their spins lie: O1–O2 +94.8 (1 at 1.34 Å, parallel), −0.08 (1 at 2.97 Å, opposed); O2–O3 +86.8 (1 at 1.35 Å, parallel), −0.11 (1 at 3.09 Å, parallel), −0.18 (1 at 4.94 Å, opposed), +0.02 (1 at 4.94 Å, opposed); O1–O3 +30.7 (1 at 2.25 Å, parallel); O1–O1 +0.44 (2 at 3.16 Å, opposed).", "All of one atom's couplings add up to: O1 +125, O2 +183, O3 +118 meV. In such a sum each counts as positive where it favours this order. The model fades them out between 7 and 14 Å, and each sum is of the faded ones, though the chief couplings are given whole. In the model, parallel spins lie 0.61 meV per spin above this order, with the structure held.", "This order isn't quite stable in the model, but cooling it in UppASD finds nothing that is lower by a thousandth of its energy.", "In a classical Monte Carlo (UppASD) it is disordered even at a twenty-fifth of the 563 K of mean field, so no ordering temperature or magnons are given. Its couplings of over a twentieth of the strongest join the spins only into small groups. The Curie–Weiss temperature is +507 K.", "With the same couplings, quantum spins that all had one S would have mean-field and Curie–Weiss temperatures (S + 1)/S times as large as these classical ones. But the model's moments differ in size, and if the real spins do too, no such factor holds.", "The remaining notes are on the crystal's structure and ground state.", "Where a spin is spread over several atoms, as here, the gap in r²SCAN was typically about half of HSE06's in our tests."]}, "run_times": {"this_property": ["r²SCAN single point (16 atoms, 54 k-points, spin-polarised, light settings): 24 s on 4 vCPUs (AMD EPYC).", "r²SCAN single point with exchange couplings (16 atoms, 80 k-points, spin-polarised): 5.5 min on 16 vCPUs (AMD EPYC).", "UppASD, classical Heisenberg Monte Carlo temperature scan with the model's ground state and spin waves (12 spins and 2,906 couplings per cell, supercells of some thousands of spins): 10 s on 16 vCPUs (AMD EPYC).", "Together these used 93 vCPU-minutes."]}}